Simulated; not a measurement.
{"material": "amorphous SiO₂/largely crystalline HfO₂ with an oxide layer of 50% Sn and 50% Zr", "family": "dipole layers between amorphous silica and largely crystalline hafnia", "design": {"dopant": "Zr", "codopant": "Sn", "share": 50}, "added_cations_1e14_per_cm2": {"Sn": 3.63, "Zr": 3.63}, "method": "Learned potentials made this structure. NEP89 quenched the two films, and PET-MAD relaxed them, and then, with every mass set to 25 u, melted the middle of the stack at 5000 K, held it at 3200 K for 4.5 ps, cooled it to 1400 K in 9 ps and then to 100 K, and relaxed it. r²SCAN at 500 eV (PAW, Γ point, dipole correction) then relaxed it for up to 12 steps, towards 0.12 eV/Å. Atoms tagged 0 stayed where the potentials put them, and those tagged 2 moved as one body. The undoped stacks' and crystalline oxides' values were calculated beforehand in the DFT code, with the same PAW files. A threshold shift is the vacuum step of a blank, which is the same stack with a layer of HfO₂, less this stack's.", "check_against_measurements": "This method missed its check: for six elements, differences between mean shifts were 0.32 V off, where 0.25 was allowed and predicting no change gives 0.44. That supports a large change's direction, and not its size. The other quantities are unchecked. No measured shift was compared for Sn. No measured shift was compared for Zr.", "limits": "There is no silicon channel, gate metal or fixed charge, and the layer was put at the interface by hand. The potentials have no explicit long-range electrostatics. PET-MAD's energies favour large dipoles more than r²SCAN's do, so it probably exaggerates differences between layers. The slab's free faces can set its gap. The melt's height is fixed by an assumed volume for each oxide, which the added thickness mostly repeats.", "note": "This is one small glass. Its step scatters from glass to glass by 0.6 to 1.2 V, depending on the layer, so only the mean of many is a prediction. A state's shares are as the DFT code divides it among the atoms, and another division would give other shares.", "zero_of_the_shifts": "The blank only adds HfO₂ to HfO₂, which should shift nothing, yet its vacuum step lies 0.26 ± 0.05 V from that of the stack with no layer, for an unknown cause. So the zero of these shifts is unsure by about that much, and those from the blank were mostly more negative than the measured ones. This layer's mean shift is negative from the blank and positive from the stack with no layer, so the calculation doesn't show which way it moves a threshold.", "threshold_shift_of_all_cells_V": {"mean": -0.092, "standard_error": 0.066, "cells": 121, "mean_from_the_stack_with_no_layer": 0.193}, "r2SCAN": {"vacuum_step_hafnia_less_silica_eV": -1.474, "slab_gap_eV": 3.481, "highest_filled_state_shares": {"O": 0.96, "Si": 0.0, "Hf": 0.04, "Zr": 0.0, "Sn": 0.0}, "lowest_empty_state_shares": {"O": 0.54, "Si": 0.02, "Hf": 0.09, "Zr": 0.07, "Sn": 0.28}, "threshold_shift_V": -0.144, "largest_force_left_eV_per_angstrom": 0.111, "dopants": {"Sn": {"effective_coordination_number": 4.76, "oxygen_bond_angstrom": 2.011, "share_of_its_oxygens_on_Si": 0.26, "share_of_its_oxygens_on_Hf": 0.58}, "Zr": {"effective_coordination_number": 5.29, "oxygen_bond_angstrom": 2.087, "share_of_its_oxygens_on_Si": 0.2, "share_of_its_oxygens_on_Hf": 0.65}}, "Si_O_Si_bridges": 41, "oxygens_on_one_Si": 14, "O_O_bonds": 0}, "structure_from_the_learned_potentials": {"cell_angstrom": [10.5, 10.5, 29.0], "elements": "O O O O Si O Si O O O O O Si O O Si Si Si O Si Si O O O Si O Si O O Si O O O Si O O O O O Si Si O O Si O O O O O Si Si O O O O O O Si Si O Si O O O Si Si O O Si O O Si O O Hf Hf O O O O O O O O O Hf Hf O Hf O Hf Hf Hf Hf O O Hf O Hf O O O O O O O O Hf Hf O Hf Hf Hf O O O Hf O O O O O O Hf O Hf O O O O O O Hf Hf O O O Hf O O O O Hf Hf O Zr O O Sn Zr Sn O Zr O Sn O O O Zr O O O O Sn O O O O", "tags": "101100001101111010111001000011101101111100010001011101000000111001010010112112121122211212111222212212111212222211222221211211111212212111122212111111111111111111111111", "positions_angstrom": [[2.334, 7.271, 10.204], [8.443, 6.073, 7.651], [6.318, 4.988, 11.844], [1.848, 9.627, 16.031], [9.724, 2.888, 8.132], [2.887, 0.908, 7.836], [4.263, 3.494, 6.804], [10.034, 6.24, 5.641], [0.726, 9.263, 9.959], [2.184, 2.178, 12.917], [4.219, 4.968, 6.137], [9.043, 6.295, 10.244], [3.356, 1.886, 9.117], [4.486, 8.592, 9.757], [2.677, 4.56, 11.902], [7.697, 0.242, 5.662], [1.971, 3.141, 11.63], [8.454, 5.959, 6.017], [6.561, 2.376, 10.818], [5.335, 6.293, 11.724], [3.911, 3.828, 19.53], [3.634, 6.554, 7.999], [2.22, 6.694, 5.835], [0.388, 3.538, 11.415], [1.938, 1.7, 6.75], [7.77, 4.581, 5.427], [6.352, 8.117, 5.921], [4.83, 7.526, 5.777], [7.369, 4.455, 9.392], [5.37, 1.368, 11.334], [4.64, 6.035, 10.282], [3.028, 2.708, 6.048], [8.919, 8.788, 8.754], [8.718, 5.332, 9.02], [8.655, 2.882, 6.944], [9.394, 2.099, 9.61], [6.177, 7.717, 11.546], [2.271, 9.323, 12.034], [2.269, 2.376, 10.218], [9.592, 2.587, 11.173], [7.491, 9.409, 8.305], [9.236, 10.458, 5.218], [0.541, 7.594, 7.736], [9.589, 0.786, 13.841], [6.641, 9.567, 5.189], [3.904, 3.24, 8.396], [10.012, 4.357, 8.767], [6.791, 9.735, 9.694], [6.643, 8.289, 7.504], [3.776, 7.137, 9.497], [7.045, 3.908, 10.891], [8.745, 9.926, 13.601], [7.672, 0.173, 7.296], [0.443, 7.439, 11.919], [0.144, 10.117, 7.503], [0.609, 8.67, 5.334], [5.844, 3.1, 6.633], [0.024, 8.908, 8.584], [0.727, 7.261, 6.135], [7.322, 1.73, 5.11], [1.467, 8.333, 11.057], [8.636, 6.73, 13.556], [4.342, 6.437, 12.969], [1.306, 0.767, 5.578], [0.179, 10.134, 5.873], [5.735, 9.063, 10.715], [0.671, 2.4, 7.551], [9.531, 1.471, 12.331], [3.73, 6.478, 6.402], [7.495, 7.1, 5.375], [4.475, 1.154, 9.994], [7.357, 3.101, 6.016], [10.21, 5.36, 20.388], [2.243, 7.552, 14.488], [7.4, 7.093, 23.462], [0.463, 3.695, 19.636], [4.3, 5.307, 20.105], [8.548, 1.843, 23.89], [6.918, 2.929, 17.596], [8.874, 3.594, 22.077], [9.144, 7.739, 15.86], [4.109, 3.917, 17.868], [3.298, 5.34, 23.888], [0.9, 3.59, 21.884], [0.861, 8.842, 23.843], [1.335, 0.906, 16.831], [8.974, 8.849, 17.662], [8.55, 8.841, 23.89], [2.311, 4.365, 16.884], [6.149, 3.595, 21.878], [5.072, 2.188, 17.332], [8.919, 2.852, 16.79], [0.54, 6.995, 19.473], [7.401, 3.593, 23.464], [3.304, 8.847, 23.887], [6.108, 8.844, 23.832], [4.74, 8.845, 22.357], [1.142, 5.867, 16.039], [9.992, 8.844, 22.368], [3.303, 1.844, 23.886], [0.482, 5.331, 13.586], [3.62, 3.593, 22.069], [10.303, 8.873, 20.23], [2.392, 7.697, 19.158], [9.015, 7.074, 18.764], [3.624, 7.094, 22.077], [3.086, 4.218, 14.884], [4.74, 1.845, 22.357], [7.403, 0.092, 23.464], [0.859, 1.845, 23.845], [9.991, 1.844, 22.369], [2.153, 3.592, 23.467], [6.295, 10.4, 19.73], [5.382, 0.346, 17.985], [8.873, 7.096, 22.072], [6.103, 5.344, 23.834], [2.153, 7.093, 23.468], [6.15, 7.092, 21.876], [0.902, 7.096, 21.883], [2.09, 0.502, 18.584], [3.623, 0.096, 22.07], [7.476, 1.444, 20.091], [3.397, 6.147, 17.212], [2.158, 0.093, 23.469], [3.729, 0.037, 14.441], [7.375, 7.009, 19.922], [7.685, 9.154, 19.272], [5.056, 2.633, 19.737], [10.35, 1.815, 20.292], [0.856, 5.348, 23.836], [7.482, 5.156, 20.337], [8.546, 5.346, 23.887], [4.737, 5.343, 22.359], [4.314, 7.253, 18.764], [6.107, 1.846, 23.831], [0.425, 8.073, 17.666], [0.544, 2.877, 17.072], [7.23, 3.322, 19.678], [1.212, 5.213, 18.46], [8.876, 0.093, 22.078], [0.902, 0.092, 21.888], [6.151, 0.092, 21.878], [9.868, 5.97, 15.207], [9.987, 5.346, 22.363], [9.079, 3.461, 18.744], [9.708, 5.921, 12.066], [8.537, 3.815, 11.607], [5.432, 1.504, 15.528], [2.594, 5.68, 13.572], [2.145, 7.689, 16.715], [2.091, 9.526, 13.974], [5.606, 10.308, 11.767], [3.705, 2.107, 14.232], [7.395, 9.506, 16.411], [7.823, 8.502, 14.54], [5.894, 8.603, 14.468], [4.169, 8.564, 17.079], [2.978, 2.096, 16.385], [5.305, 9.812, 15.941], [8.797, 4.539, 15.889], [10.017, 0.167, 17.824], [9.084, 1.701, 15.099], [6.2, 6.788, 18.443], [0.574, 0.099, 19.736], [5.024, 8.775, 20.177], [0.625, 0.408, 14.29], [4.85, 2.153, 12.632], [2.437, 3.212, 19.623]]}, "structure_after_r2SCAN": {"cell_angstrom": [10.5, 10.5, 29.0], "elements": "O O O O Si O Si O O O O O Si O O Si Si Si O Si Si O O O Si O Si O O Si O O O Si O O O O O Si Si O O Si O O O O O Si Si O O O O O O Si Si O Si O O O Si Si O O Si O O Si O O Hf Hf O O O O O O O O O Hf Hf O Hf O Hf Hf Hf Hf O O Hf O Hf O O O O O O O O Hf Hf O Hf Hf Hf O O O Hf O O O O O O Hf O Hf O O O O O O Hf Hf O O O Hf O O O O Hf Hf O Zr O O Sn Zr Sn O Zr O Sn O O O Zr O O O O Sn O O O O", "tags": "101100001101111010111001000011101101111100010001011101000000111001010010112112121122211212111222212212111212222211222221211211111212212111122212111111111111111111111111", "positions_angstrom": [[2.312, 7.093, 10.192], [8.443, 6.073, 7.651], [6.39, 4.867, 11.812], [1.966, 9.263, 15.948], [9.724, 2.888, 8.132], [2.887, 0.908, 7.836], [4.263, 3.494, 6.804], [10.034, 6.24, 5.641], [0.776, 9.189, 9.949], [2.191, 1.954, 12.904], [4.219, 4.968, 6.137], [9.012, 6.259, 10.245], [3.433, 1.838, 9.087], [4.464, 8.49, 9.805], [2.78, 4.334, 11.855], [7.697, 0.242, 5.662], [2.03, 2.933, 11.623], [8.454, 5.959, 6.017], [6.696, 2.237, 10.847], [5.399, 6.161, 11.695], [4.044, 3.381, 19.368], [3.634, 6.554, 7.999], [2.22, 6.694, 5.835], [0.464, 3.357, 11.374], [1.938, 1.7, 6.75], [7.77, 4.581, 5.427], [6.352, 8.117, 5.921], [4.83, 7.526, 5.777], [7.405, 4.362, 9.382], [5.446, 1.259, 11.266], [4.666, 5.924, 10.268], [3.028, 2.708, 6.048], [8.922, 8.803, 8.767], [8.704, 5.309, 9.01], [8.655, 2.882, 6.944], [9.413, 2.038, 9.567], [6.221, 7.595, 11.507], [2.387, 9.126, 11.98], [2.352, 2.182, 10.225], [9.65, 2.441, 11.145], [7.491, 9.409, 8.305], [9.236, 10.458, 5.218], [0.541, 7.594, 7.736], [9.654, 0.498, 13.726], [6.641, 9.567, 5.189], [3.904, 3.24, 8.396], [10.012, 4.357, 8.767], [6.773, 9.673, 9.697], [6.643, 8.289, 7.504], [3.777, 7.033, 9.518], [7.13, 3.787, 10.881], [8.804, 9.649, 13.438], [7.672, 0.173, 7.296], [0.434, 7.384, 11.921], [0.144, 10.117, 7.503], [0.609, 8.67, 5.334], [5.844, 3.1, 6.633], [0.024, 8.908, 8.584], [0.727, 7.261, 6.135], [7.322, 1.73, 5.11], [1.487, 8.204, 11.021], [8.698, 6.427, 13.482], [4.419, 6.245, 12.954], [1.306, 0.767, 5.578], [0.179, 10.134, 5.873], [5.744, 8.951, 10.716], [0.671, 2.4, 7.551], [9.601, 1.28, 12.262], [3.73, 6.478, 6.402], [7.495, 7.1, 5.375], [4.632, 1.121, 9.867], [7.357, 3.101, 6.016], [10.31, 4.88, 20.223], [2.297, 7.237, 14.402], [7.508, 6.604, 23.295], [0.569, 3.226, 19.467], [4.422, 4.85, 19.968], [8.656, 1.354, 23.722], [7.045, 2.512, 17.466], [8.982, 3.105, 21.91], [9.357, 7.476, 15.692], [4.294, 3.529, 17.725], [3.406, 4.85, 23.72], [1.008, 3.101, 21.717], [0.969, 8.353, 23.675], [1.445, 0.529, 16.743], [9.104, 8.434, 17.561], [8.657, 8.352, 23.723], [2.457, 3.97, 16.782], [6.257, 3.106, 21.71], [5.207, 1.776, 17.198], [9.01, 2.523, 16.66], [0.659, 6.517, 19.331], [7.508, 3.104, 23.296], [3.412, 8.357, 23.719], [6.216, 8.355, 23.664], [4.848, 8.356, 22.189], [1.293, 5.473, 15.917], [10.1, 8.354, 22.2], [3.411, 1.354, 23.719], [0.596, 5.112, 13.464], [3.727, 3.104, 21.902], [10.398, 8.41, 20.065], [2.504, 7.268, 18.985], [9.141, 6.605, 18.597], [3.732, 6.605, 21.91], [3.214, 3.887, 14.79], [4.847, 1.356, 22.189], [7.511, -0.397, 23.296], [0.967, 1.356, 23.677], [10.099, 1.355, 22.202], [2.261, 3.103, 23.3], [6.4, 9.93, 19.575], [5.509, -0.077, 17.824], [8.98, 6.607, 21.904], [6.211, 4.855, 23.667], [2.261, 6.604, 23.3], [6.258, 6.603, 21.708], [1.01, 6.607, 21.716], [2.234, 0.071, 18.47], [3.731, -0.393, 21.903], [7.58, 0.964, 19.958], [3.531, 5.738, 17.076], [2.266, -0.396, 23.301], [3.789, -0.283, 14.329], [7.517, 6.53, 19.773], [7.799, 8.687, 19.164], [5.152, 2.161, 19.588], [10.485, 1.336, 20.126], [0.964, 4.858, 23.668], [7.576, 4.688, 20.215], [8.654, 4.857, 23.719], [4.845, 4.854, 22.191], [4.448, 6.802, 18.626], [6.215, 1.357, 23.663], [0.542, 7.645, 17.548], [0.625, 2.468, 16.992], [7.354, 2.847, 19.569], [1.328, 4.794, 18.322], [8.984, -0.396, 21.91], [1.01, -0.397, 21.72], [6.259, -0.397, 21.71], [10.017, 5.666, 15.115], [10.095, 4.857, 22.195], [9.178, 3.012, 18.642], [9.811, 5.766, 11.982], [8.627, 3.695, 11.586], [5.525, 1.131, 15.39], [2.715, 5.395, 13.533], [2.272, 7.309, 16.627], [2.144, 9.208, 13.907], [5.596, 10.205, 11.75], [3.767, 1.789, 14.145], [7.504, 9.091, 16.313], [7.964, 8.202, 14.424], [6.035, 8.288, 14.326], [4.302, 8.141, 16.949], [3.072, 1.74, 16.289], [5.388, 9.424, 15.808], [8.958, 4.232, 15.803], [10.153, -0.272, 17.701], [9.122, 1.378, 14.989], [6.326, 6.34, 18.301], [0.715, -0.382, 19.592], [5.125, 8.318, 20.017], [0.669, 0.078, 14.225], [4.849, 2.049, 12.527], [2.559, 2.79, 19.389]]}, "run_times": ["melt and quench of 2 cells with the learned potential PET-MAD, 64 runs (168 atoms): 2,034 to 7,077 s each on 4 vCPUs (AMD EPYC, Intel Xeon).", "r²SCAN relaxation, 127 runs (168 atoms): 129 to 1,223 s each on 16 vCPUs (AMD EPYC, Intel Xeon).", "HSE06 single point, 4 runs (168 atoms): 592 to 696 s each on 16 vCPUs (AMD EPYC, Intel Xeon)."]}